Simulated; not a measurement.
{"formula": "Ga7AlP8", "space_group": "F-43m", "property": "point defect", "of": {"defect": "Pm on Ga's site", "site": ["Ga", "24g", 0.0001, 0.25, 0.25]}, "method": {"name": "HSE06 supercell at one k-point, with the atoms held where r²SCAN left them after a search in PBEsol, and corrected for its size, with the 4f electrons of Pm held in the core, as many as Pm³⁺ has", "program": "VASP 6.6.1, with our DFT code for the band gap and the permittivities, and pydefect 0.10.1 for the correction", "known_error": "This sort of defect wasn't checked systematically, but donors' levels deeper than 0.1 eV were 0.3 eV from measured ones on average, and anion vacancies' 0.5 eV; any level at which the 4f shell of Pm gains or loses an electron is missing, and so is any charge that needs one."}, "notes": ["The 4f electrons of Pm are held in the core, so any band edge, level or trapping that they would bring is left out.", "An electron that might trap itself beside it wasn't sought. Only the nearest neighbours are listed, so longer bonds may be left out.", "The remaining notes are on the crystal's structure and ground state.", "The gap in r²SCAN is typically 20 to 30% too narrow, by our tests."], "structure": {"cell": {"a": 10.912}, "sites": [["Ga", "4a", 0, 0, 0], ["Ga", "24g", 0.0001, 0.25, 0.25], ["Al", "4b", 0.5, 0.5, 0.5], ["P", "16e", 0.375, 0.375, 0.375], ["P", "16e", 0.875, 0.875, 0.875]], "relaxed_in": "r²SCAN", "starting_structure": "an ordered model of a disordered alloy, made by putting other elements into a structure from the Materials Project or the Crystallography Open Database and relaxing it with the learned potential PET-OMat"}, "values": {"host_band_gap_eV": 2.27, "stable_charges": [0], "transition_levels": []}, "ground_state": {"method": "r²SCAN", "program": "our DFT code", "energy_above_hull_meV_per_atom": 2, "magnetic_order": "none"}, "notes_on_the_results": {"notes": ["Charges from +2 to −2 were calculated, in a supercell of 64 atoms whose images lie 10.9 Å apart. There, at one mean-value k-point, away from Γ, VASP relaxed 15 defect structures with PBEsol, and then, with r²SCAN, the best at each charge that the defect held. A relaxation stops, often at its first step in the second functional, once it is predicted to gain under 4 meV more in the first or 8 meV in the second, and that gain is counted. One that runs out of steps may have up to 50 meV left. The size correction (after Kumagai and Oba) uses a static permittivity of 11.2. Of two sites it is on the one that is lowest at a charge of 0, by 0.01 eV in PBEsol. Its other charges were started only there, and on another site its levels may differ.", "VASP then ran HSE06 on three of the defect's structures and on the perfect cell, with the atoms held. Those are the states that were stable in r²SCAN or might become so, and the hybrid hasn't tested any other charge. The valence-band top is the perfect cell's highest level, moved by r²SCAN's step from its k-point to the true top, and the gap of 2.3 eV is HSE06's by our DFT code.", "The defect is neutral at every Fermi level, with no level found in the gap. No positive state was found to be stable in the gap (though the crossing (+1/0) lies only 0.09 eV inside the valence band). No negative state was found to be stable in the gap (though the crossing (0/−1) lies only 0.11 eV inside the conduction band).", "Counting from the valence-band top, the study from r²SCAN's energies, in the same gap, has no level in the gap.", "At a charge of 0, it has 4 P at 2.65 to 2.87 Å, where Ga had 4 P at 2.36 Å, and lies 0.7 Å off the site."]}, "run_times": {"this_property": ["Our DFT code, r²SCAN single point (16 atoms, 3×3×3 k-mesh): 6 s on 4 vCPUs (AMD EPYC).", "Our DFT code, HSE06 single point with band energies (16 atoms, 3×3×3 k-mesh, bands at 2 k-points): 29 s on 16 vCPUs (AMD EPYC).", "Our DFT code, r²SCAN single point with band energies (16 atoms, 4×4×4 k-mesh, bands at 4 k-points): 12 s on 4 vCPUs (AMD EPYC).", "Our DFT code, r²SCAN DFPT Γ-point phonons, permittivity and Born charges with their ground state (16 atoms, 4×4×4 k-mesh, 4×4×4 k-mesh for the density and further k-points of its own for the field's response): 49 s on 16 vCPUs (AMD EPYC).", "pydefect, finite-size charge corrections, 19 runs: 2 to 3 s each on 4 vCPUs, summing to 39 s.", "Its runs, timed or not, include those on the perfect crystal, and the semilocal search for the defect's structures."]}}